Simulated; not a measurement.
{"conductor": "Rh (fcc)", "boundary": "Σ5 (001) twist boundary", "disorientation_deg": 36.9, "guest": "N", "series": ["The resistance that guests add to the Σ5 (001) twist boundary of Rh (fcc)", "The resistance that N adds to conductors' grain boundaries"], "method": "Landauer transmission at zero bias between two semi-infinite perfect crystals, from plane-wave PAW DFT in our DFT code, in r²SCAN, PBEsol and LAK (the meta-GGA of Lebeda, Aschebrock and Kümmel), all on one structure. The junction's potential comes from a slab of 141 atoms, with about 15 Å or more of each crystal, k-points that span 38 Å or more, a Gaussian smearing of 0.1 eV and no search for lower electronic states. Each crystal's potential comes from a bulk run of its own. The plane waves fade out smoothly around 510 eV in r²SCAN, 480 eV in PBEsol and 570 eV in LAK. The conductance per area, G, is averaged over the electrons' energies at 300 K, with the atoms at rest, and is summed over 508 inequivalent k-points in r²SCAN, which the program refined. With G₁ and G₂ the perfect crystals' ballistic conductances, the specific resistance is 1/G − (1/G₁ + 1/G₂)/2, a formula that takes the arriving electrons' directions to be randomised. 1 fΩ m² is 10⁻¹⁵ Ω m². Those sizes and methods are of the cell with 2.77 guests per nm². The clean boundary has the same cutoffs, in its own repeat.", "structure_found_by": "The clean boundary is flat, ordered and at 0 K. 1,241 trials on interatomic potentials, ranked by the learned potential PET-MAD, proposed its forms. r²SCAN relaxed the best in a periodic bicrystal, whose boundaries are about 15 Å apart, and this is the lowest that ended soundly, or the simplest that ties with it. It was then set between two perfect crystals at r²SCAN's lattice, which were held at the offset of that bicrystal's grains, and r²SCAN relaxed the 23 Å between them again, in a slab with about 7 Å or more of each. At 1.38 guests per nm², a learned potential proposed the guest's sites, r²SCAN relaxed 17 of them, and the lowest sound one was taken. Each denser cell starts from that site in a smaller repeat, with no new search, so it needn't be the lowest form at its coverage, and whether it would form wasn't calculated. Every cell was relaxed as a bicrystal with guests at one of its two boundaries, whose grains could part and slide, and then between perfect crystals as the clean one was. The guests are an ordered array, and not a random one. The dilute guest had no moment over 0.1 μB, so no cell has spin.", "tests": "On 15 ordered grain boundaries in 11 conductors, 25 Å of each crystal in the slab changed the resistance by at most 0.5%. Relaxing a region about 10 Å thicker around each of those boundaries changed its resistance by at most 2%. As a second code, SIESTA with TBtrans repeated 200 of our smaller ordered boundaries in PBEsol, on the same structures and by the same formula. Of those, 95 had a guest, and 183 were drawn at random. It gave no result on 2 more. Our DFT code's whole resistance differed from SIESTA's by a median 1.3%, and by at most 20%. In seven null tests, in which the guest was the host's own atom in a shaken supercell, the resistance came within 1.5% of the clean boundary's, and our margin for a real change is twice that. Without the refined run, what the guests add in the main method moved by a median 0.2% of the clean boundary's resistance, and by at most 3%, in 51 cells of 19 cases. A null test at copper's coherent twin was then 3.6% off, so without that run the margin is 7% at a boundary that reflects under a tenth.", "lab_check": "We found no usable measurement of what a known amount of an impurity adds to a boundary's resistance. On elemental metals' clean boundaries this method missed its lab check, as in earlier studies, since real polycrystals resisted up to several times as much.", "the_dilute_site": {"about": "In r²SCAN, PBEsol and RPBE, on r²SCAN's structures, scaled to each method's lattice, at a fixed length and at 0 K. A negative energy favours the boundary over the guest's lowest site in the bulk. In 20 tests, twice the area moved such an energy by about 0.04 eV on average (3 to 6% of the mean size), and by 0.2 eV at most. The lab check above isn't of these energies.", "sort": "an added atom", "distance_from_the_boundary's_plane_A": 0.0, "segregation_energy_eV": {"r²SCAN": -1.03, "PBEsol": -0.96, "RPBE": -0.93}}, "by_coverage": [{"guests_per_nm2": 1.38, "guests'_spacing_along_their_rows_and_between_those_A": [8.5, 8.5], "doubts": ["Some of these results are doubtful; see the notes after them."], "results": {"r²SCAN": {"specific_resistance_fOhm_m2": 0.408, "conductance_per_fOhm_m2": 1.207, "perfect_crystal's_ballistic_conductance_per_fOhm_m2": 2.38, "percent_of_channels_reflected": 49.3, "percent_that_must_reflect_for_want_of_a_channel_at_the_same_wavevector_of_this_cell": 3.0, "program's_estimate_of_the_k_sum's_error_in_the_conductance_percent": 0.9}, "PBEsol": {"specific_resistance_fOhm_m2": 0.426, "conductance_per_fOhm_m2": 1.179, "perfect_crystal's_ballistic_conductance_per_fOhm_m2": 2.37, "percent_of_channels_reflected": 50.2, "percent_that_must_reflect_for_want_of_a_channel_at_the_same_wavevector_of_this_cell": 3.0, "program's_estimate_of_the_k_sum's_error_in_the_conductance_percent": 1.0}, "LAK": {"specific_resistance_fOhm_m2": 0.388, "conductance_per_fOhm_m2": 1.242, "perfect_crystal's_ballistic_conductance_per_fOhm_m2": 2.4, "percent_of_channels_reflected": 48.3, "percent_that_must_reflect_for_want_of_a_channel_at_the_same_wavevector_of_this_cell": 3.0, "program's_estimate_of_the_k_sum's_error_in_the_conductance_percent": 1.0}}, "clean_boundary's_specific_resistance_fOhm_m2": {"r²SCAN": 0.398, "PBEsol": 0.421, "LAK": 0.375}, "added_resistance_fOhm_m2": {"r²SCAN": 0.01, "PBEsol": 0.004, "LAK": 0.013}, "added_as_percent_of_the_clean": {"r²SCAN": 3, "PBEsol": 1, "LAK": 4}, "agreement": "The change is within our margin of 3% in some of the methods.", "in_r²SCAN": {"guest's_neighbours_within_1.25_times_its_shortest_bonds_A": {"Rh": [1.89, 1.89, 1.89, 1.89]}, "widening_over_the_clean_boundary_A": 0.07, "grains'_slide_from_the_start_A": 0.01, "largest_change_in_a_distance_under_3.5_A_from_the_start_A": 0.02, "guest's_Bader_charge_e": -0.8}, "notes_on_the_results": {"doubts": ["In r²SCAN and PBEsol and LAK this cell or the clean one lacks the second, refined self-consistent run, so their difference is less sure."]}}, {"guests_per_nm2": 2.77, "guests'_spacing_along_their_rows_and_between_those_A": [6.0, 6.0], "doubts": ["Some of these results are doubtful; see the notes after them."], "results": {"r²SCAN": {"specific_resistance_fOhm_m2": 0.409, "conductance_per_fOhm_m2": 1.207, "perfect_crystal's_ballistic_conductance_per_fOhm_m2": 2.38, "percent_of_channels_reflected": 49.3, "percent_that_must_reflect_for_want_of_a_channel_at_the_same_wavevector_of_this_cell": 5.0, "program's_estimate_of_the_k_sum's_error_in_the_conductance_percent": 0.9}, "PBEsol": {"specific_resistance_fOhm_m2": 0.421, "conductance_per_fOhm_m2": 1.184, "perfect_crystal's_ballistic_conductance_per_fOhm_m2": 2.36, "percent_of_channels_reflected": 49.9, "percent_that_must_reflect_for_want_of_a_channel_at_the_same_wavevector_of_this_cell": 5.0, "program's_estimate_of_the_k_sum's_error_in_the_conductance_percent": 0.9}, "LAK": {"specific_resistance_fOhm_m2": 0.394, "conductance_per_fOhm_m2": 1.232, "perfect_crystal's_ballistic_conductance_per_fOhm_m2": 2.4, "percent_of_channels_reflected": 48.6, "percent_that_must_reflect_for_want_of_a_channel_at_the_same_wavevector_of_this_cell": 4.0, "program's_estimate_of_the_k_sum's_error_in_the_conductance_percent": 0.9}}, "clean_boundary's_specific_resistance_fOhm_m2": {"r²SCAN": 0.398, "PBEsol": 0.421, "LAK": 0.375}, "added_resistance_fOhm_m2": {"r²SCAN": 0.01, "PBEsol": 0.0, "LAK": 0.019}, "added_as_percent_of_the_clean": {"r²SCAN": 3, "PBEsol": 0, "LAK": 5}, "agreement": "The change is within our margin of 3% in some of the methods.", "in_r²SCAN": {"guest's_neighbours_within_1.25_times_its_shortest_bonds_A": {"Rh": [1.9, 1.9, 1.9, 1.9]}, "widening_over_the_clean_boundary_A": 0.14, "grains'_slide_from_the_start_A": 0.01, "largest_change_in_a_distance_under_3.5_A_from_the_start_A": 0.08, "guest's_Bader_charge_e": -0.79}, "notes_on_the_results": {"doubts": ["In r²SCAN and PBEsol and LAK this cell or the clean one lacks the second, refined self-consistent run, so their difference is less sure."]}}], "the_boundary": {"about": "In r²SCAN, for the clean boundary in the periodic bicrystal. A bond joins atoms within 3.24 Å. An atom is disturbed if its neighbours lie, as a root mean square, over a tenth of the shortest bond from their places in either grain.", "lattice_constants_A": [3.801, 3.801, 3.801], "energy_J_m2": 1.203, "excess_volume_A3_per_A2": 0.25, "repeat's_area_A2": 36.1, "the_boundary's_plane_is": "no mirror or glide plane", "disturbed_atoms_per_nm2": 27.7, "net_bonds_missing_per_nm2": 22.2, "shortest_distances_A": {"bicrystal": {"Rh–Rh": 2.46}, "bulk": {"Rh–Rh": 2.69}}}, "structure_at_2.77_guests_per_nm2": {"guest's_place_among_the_atoms_between_counted_from_0": 30, "repeat_in_the_plane_A": [[6.0093, 0.0, 0.0], [0.0, 6.0093, 0.0]], "lower_crystal": {"fills_the_heights_below_A": 2.979, "vectors_A": [[-1.2019, 2.4037, 0.0], [-2.4037, -1.2019, 0.0], [1.8028, -0.6009, 1.9003]], "atoms_A": [["Rh", 4.817, 2.413, 7.73]]}, "atoms_between_A": [["Rh", 1.213, 3.615, 3.927], ["Rh", 4.818, 2.413, 3.927], ["Rh", 2.414, 1.212, 3.926], ["Rh", 0.01, 0.008, 3.929], ["Rh", 3.616, 4.818, 3.929], ["Rh", 3.015, 3.016, 5.824], ["Rh", 0.613, 1.811, 5.824], ["Rh", 4.217, 0.61, 5.822], ["Rh", 1.814, 5.418, 5.824], ["Rh", 5.42, 4.216, 5.822], ["Rh", 4.819, 2.413, 7.725], ["Rh", 0.015, 0.014, 7.725], ["Rh", 3.614, 4.812, 7.725], ["Rh", 2.419, 1.213, 7.73], ["Rh", 1.209, 3.613, 7.73], ["Rh", 3.022, 3.011, 9.625], ["Rh", 4.211, 0.59, 9.631], ["Rh", 0.608, 1.815, 9.625], ["Rh", 5.427, 4.236, 9.631], ["Rh", 1.815, 5.418, 9.636], ["Rh", 4.82, 2.413, 11.478], ["Rh", 0.04, 0.005, 11.539], ["Rh", 3.59, 4.821, 11.539], ["Rh", 2.409, 1.204, 11.541], ["Rh", 1.221, 3.622, 11.541], ["Rh", 5.402, 4.065, 13.385], ["Rh", 4.239, 0.761, 13.385], ["Rh", 2.999, 3.009, 13.397], ["Rh", 0.632, 1.817, 13.397], ["Rh", 1.816, 5.418, 13.606], ["N", 4.819, 5.417, 14.58], ["Rh", 4.82, 2.414, 15.554], ["Rh", 1.219, 1.231, 15.764], ["Rh", 2.411, 3.599, 15.764], ["Rh", 0.164, 4.838, 15.775], ["Rh", 3.467, 6.001, 15.776], ["Rh", 0.607, 3.009, 17.619], ["Rh", 5.417, 0.64, 17.621], ["Rh", 3.024, 1.821, 17.619], ["Rh", 4.223, 4.19, 17.621], ["Rh", 1.815, 5.419, 17.682], ["Rh", 4.82, 2.415, 19.524], ["Rh", 6.002, 4.811, 19.53], ["Rh", 3.639, 0.018, 19.53], ["Rh", 2.413, 3.621, 19.535], ["Rh", 1.218, 1.208, 19.535], ["Rh", 3.016, 1.81, 21.43], ["Rh", 0.616, 3.019, 21.43], ["Rh", 4.215, 4.214, 21.436], ["Rh", 1.816, 5.419, 21.436], ["Rh", 5.426, 0.615, 21.435], ["Rh", 1.213, 1.213, 23.337], ["Rh", 0.013, 4.818, 23.339], ["Rh", 4.82, 2.414, 23.337], ["Rh", 3.619, 0.011, 23.339], ["Rh", 2.418, 3.615, 23.337], ["Rh", 3.017, 1.814, 25.234], ["Rh", 1.816, 5.419, 25.233], ["Rh", 0.614, 3.015, 25.234], ["Rh", 5.42, 0.611, 25.231], ["Rh", 4.221, 4.217, 25.231]], "upper_crystal": {"fills_the_heights_above_A": 26.181, "vectors_A": [[-2.4037, 1.2019, 0.0], [-1.2019, -2.4037, 0.0], [1.8028, 0.6009, 1.9003]], "atoms_A": [["Rh", -0.588, 6.621, 21.43]]}}, "run_times": ["r²SCAN relaxation between two leads, in our DFT code (100 atoms): 15 s on one H200.", "r²SCAN relaxation of a bicrystal and its third vector, in our DFT code, 3 runs (76 to 151 atoms): 91 to 232 s each on 32 vCPUs (AMD EPYC, Intel Xeon).", "r²SCAN relaxation between two leads, in our DFT code, 2 runs (101 to 201 atoms): 266 to 764 s each on 32 vCPUs (Intel Xeon).", "r²SCAN transmission in our DFT code, 2 runs (140 to 281 atoms): 145 to 383 s each on one H100.", "PBEsol transmission in our DFT code, 2 runs (140 to 281 atoms): 133 to 282 s each on one H100.", "LAK transmission in our DFT code (281 atoms): 329 s on one H100.", "LAK transmission in our DFT code, 2 runs (140 to 141 atoms): 1,607 to 3,527 s each on 32 vCPUs (AMD EPYC, Intel Xeon).", "r²SCAN relaxation of a bicrystal and its third vector, in our DFT code (75 atoms): 54 s on 16 vCPUs (AMD EPYC).", "r²SCAN transmission in our DFT code (141 atoms): 1,372 s on 32 vCPUs (AMD EPYC).", "PBEsol transmission in our DFT code (141 atoms): 1,006 s on 32 vCPUs (AMD EPYC)."]}